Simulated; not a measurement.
{"formula": "Li4SeS", "space_group": "I4_1/amd", "property": "refractive index and optical absorption", "method": {"name": "r²SCAN by independent particles, moved to HSE06's gap, without excitons, local fields, phonons or spin–orbit coupling", "program": "dft", "known_error": "In our tests on 54 crystals with direct gaps over 1.2 eV, it missed the refractive index measured below the gap by 3% on average, while Abbe numbers were about a quarter too high, and absorption near the edge was often only half the measured."}, "notes": ["The remaining notes are on the crystal's structure and ground state.", "The gap in r²SCAN is typically 20 to 30% too narrow, by our tests."], "caution": "Some of these results are doubtful; see the notes after them.", "structure": {"origin_choice": 2, "cell": {"a": 5.843, "c": 11.658}, "sites": [["Li", "16f", 0.2601, 0, 0], ["Se", "4a", 0, 0.75, 0.125], ["S", "4b", 0, 0.25, 0.375]], "relaxed_in": "r²SCAN", "starting_structure": "a calculated one from the Alexandria database"}, "values": {"refractive_index_at_long_wavelengths": 1.98, "electronic_permittivity": 3.93, "refractive_index_at_589_nm": 2.04, "birefringence_at_long_wavelengths": 0.001, "birefringence_at_589_nm": 0.001, "abbe_number": 24, "onset_of_direct_absorption_at_1_per_μm_eV": 4.88, "onset_above_band_gap_eV": 0.86, "onset_of_direct_absorption_at_10_per_μm_eV": 5.44, "direct_absorption_at_589_nm_per_μm": 0, "efficiency_of_an_ideal_solar_cell_0.5_μm_thick_by_direct_absorption_percent": 0.0}, "ground_state": {"method": "r²SCAN", "program": "dft", "energy_above_hull_meV_per_atom": 6, "magnetic_order": "none"}, "notes_on_the_results": {"notes": ["Every transition is moved up by 0.39 eV, which makes the least direct gap 4.02 eV, as in HSE06. That is also its band gap.", "The transition across r²SCAN's least direct gap, at Γ, is forbidden or nearly so: its Kane energy 2|p|²/m is under 0.01 eV. The first transition at that point whose mean Kane energy is 1 eV or more lies 0.87 eV higher.", "Direct absorption that is under 1 per μm, but can still matter in a thick piece, begins at the least direct gap of 4.02 eV.", "The polarisations' onsets lie close together: their spread, from where one reaches 1 per μm to where all do, is 0.02 eV.", "Up to 11 eV, the mean ε₂, smoothed by 0.1 eV, has a peak of 12 at 7.8 eV.", "Spin–orbit coupling, which is left out, narrows the band gap by 0.07 eV, and may move the onsets by as much.", "The onsets share the error of HSE06's gap. In our tests on crystals other than halides to which it gave 4 to 6 eV, HSE06 missed 14 measured band gaps by 0.4 eV on average, nearly always too narrow, and 28 edges of absorption by as much, either way."]}, "run_times": {"this_property": ["HSE06 single point with band energies (12 atoms, 32 k-points, bands at 2 k-points): 10 s on 16 vCPUs (Intel Xeon).", "r²SCAN single point with independent-particle optics (12 atoms, 75 k-points, 75 bands, k·p interpolation between the k-points): 44 s on 4 vCPUs (Intel Xeon).", "r²SCAN single point with independent-particle optics (12 atoms, 75 k-points, 1 k-point for the optics, 23 empty bands): 11 s on 4 vCPUs (Intel Xeon).", "Together these used 6.3 vCPU-minutes."]}}